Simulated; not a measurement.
{"formula": "RbCd3Cl7", "space_group": "C2/m", "property": "orbital make-up of the electronic states", "method": {"name": "r²SCAN+rVV10, with Löwdin's projections of the states", "program": "our DFT code", "known_error": "In our tests on 61 crystals, our DFT code and VASP agreed within 0.05 eV on a centre and 1 point on a share nine times in ten, but another choice of orbitals often changes a share by 10 to 60% of itself, and typically moves a centre by 0.1 eV, or by 0.3 for an early metal's d and 0.7 for a metal's p."}, "notes": ["Our DFT code projects the states on free atoms' orbitals, made orthogonal by Löwdin's method, and our own script averages over energy, so counts and shares are approximate.", "A shell's centre is the mean energy of the middle 80% of its filled states, over all its element's atoms, and its marks are the means around their 10% and 90% points. Its count includes its share of the bonds, so a formally empty shell has one too.", "In our tests against measurement (in arXiv:1505.05245 and arXiv:2007.11150), r²SCAN put the d states of Zn and Cd 1.6 to 3.2 eV too high.", "Energies are from the valence-band top, and states are counted down to −17 eV. A shell may have gaps between its marks, so its centre is a mean and needn't be a level. Weight in a distant band can pull a mark far out, and the centre too.", "The shares of the highest filled and the lowest empty state are means over any states that are degenerate with them. Those within 0.3 eV can differ, since a flatter band nearby can outweigh that state.", "These states are calculated without spin–orbit coupling, which would split Rb 4p.", "The remaining notes are on the crystal's structure and ground state.", "The gap of a halide in r²SCAN+rVV10 is typically 25 to 35% too narrow, by our tests."], "caution": "Some of these results are doubtful; see the notes after them.", "structure": {"cell": {"a": 8.983, "b": 9.464, "c": 6.563, "beta": 101.48}, "sites": [["Rb", "2a", 0, 0, 0], ["Cd", "2b", 0, 0.5, 0], ["Cd", "4h", 0, 0.2809, 0.5], ["Cl", "2c", 0, 0, 0.5], ["Cl", "4i", 0.3469, 0, 0.2941], ["Cl", "8j", 0.1608, 0.2998, 0.2227]], "relaxed_in": "r²SCAN+rVV10", "starting_structure": "a calculated one from the Alexandria database"}, "values": {"filled_shells": {"Rb 4p": {"electrons_per_atom": 6.0, "centre_eV": -8.57, "lower_mark_eV": -8.6, "upper_mark_eV": -8.5}, "Cd 4d": {"electrons_per_atom": 10.0, "centre_eV": -6.75, "lower_mark_eV": -7.0, "upper_mark_eV": -6.2}, "Cl 3p": {"electrons_per_atom": 5.7, "centre_eV": -1.5, "lower_mark_eV": -3.4, "upper_mark_eV": -0.3}}, "shares_within_0.3_eV_of_the_valence_band_top_percent": {"Cl 3p": 95, "Cd 4d": 4, "the rest": 1}, "shares_within_0.3_eV_of_the_conduction_band_bottom_percent": {"Cl 3p": 14, "the rest": 85}, "shares_of_the_highest_filled_state_percent": {"Cl 3p": 95, "Cd 4d": 4}, "shares_of_the_lowest_empty_state_percent": {"Cl 3p": 11, "the rest": 88}}, "ground_state": {"method": "r²SCAN+rVV10", "program": "our DFT code", "energy_above_hull_meV_per_atom": 56, "magnetic_order": "none"}, "notes_on_the_results": {"notes": ["The highest energy at which Rb 4p holds most of the states is −8.46 eV, and the next band begins 1.35 eV above that.", "The rest of the states lies in shells that aren't named, such as most elements' outer s, or in no orbital, as between the atoms. At the conduction-band bottom it is so large that the named shells are a poor description. Most metals' empty p shells aren't projected on, so their neighbours' counts and shares take in part of that weight.", "The remaining notes are on the crystal's structure and ground state.", "The crystal's relaxation moved far from the starting structure."]}, "run_times": {"this_property": ["Our DFT code, r²SCAN+rVV10 single point with density of states (11 atoms, 4×4×4 k-mesh, 9×9×9 k-mesh for the density of states): 29 s on 16 vCPUs (Intel Xeon)."]}}